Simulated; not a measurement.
{"formula": "MnV2O4", "space_group": "P2_1/c", "property": "altermagnetism and spin splitting", "method": {"name": "r²SCAN+U (U = 1.7 eV on Mn and 1 eV on V)", "program": "dft", "known_error": "Its classing of a given order agreed with a second analysis for all 137 antiferromagnets in our tests, so it is as sure as the calculated order and structure."}, "notes": ["The remaining notes are on the crystal's structure and ground state.", "In our tests on oxides, the gap in r²SCAN with a U missed measured ones by 0.5 eV on average, and was about as often too wide as too narrow.", "r²SCAN+U can choose the wrong magnetic order, or give one to a crystal that really has none.", "With a U, an order of the d orbitals can distort a crystal far more than it really does."], "structure": {"cell": {"a": 2.944, "b": 9.126, "c": 10.82, "beta": 104.11}, "sites": [["Mn", "4e", 0.1141, 0.2469, 0.3505], ["V", "4e", 0.1471, 0.5625, 0.3831], ["V", "4e", 0.3547, 0.0887, 0.6035], ["O", "4e", 0.0233, 0.5348, 0.7807], ["O", "4e", 0.2941, 0.6185, 0.0342], ["O", "4e", 0.3049, 0.5899, 0.5706], ["O", "4e", 0.4239, 0.2056, 0.1713]], "relaxed_in": "r²SCAN+U (U = 1.7 eV on Mn and 1 eV on V)", "starting_structure": "a calculated one from the Materials Project"}, "values": {"is_altermagnet": false, "largest_spin_moment_within_a_sphere_μB": 4.28, "best_other_order_less_best_altermagnet_meV_per_magnetic_atom": -29}, "measured": ["Measured on MnV2O4 (Fd-3m): ordered moment 4.2 μB (for Mn, roughly, at 5 K, by neutron diffraction, on a powder)."], "ground_state": {"method": "r²SCAN+U", "program": "dft", "energy_above_hull_meV_per_atom": 67, "magnetic_order": "antiferromagnetic"}, "notes_on_the_results": {"notes": ["In the calculated order, spins are opposed in all of the Mn–V1 pairs at 2.90 Å and in all of the Mn–Mn pairs at 2.94 Å. An element's sites are numbered as they come in the structure. The real crystal's pattern can be another.", "It isn't an altermagnet, since a translation takes one spin's atoms to the other's, which makes the two spins' bands the same at every k-point. Of the orders that were searched, the best altermagnet lies 29 meV per Mn or V atom higher. That compares the best order of each sort on the structure and k-points of the search's rougher runs, and so leaves out what each gains by relaxing.", "The remaining notes are on the crystal's structure and ground state.", "The crystal's relaxation began in space group Pnma with 28 atoms in the primitive cell, and didn't keep that symmetry.", "The crystal lies 67 meV per atom above another structure of this formula, one from the Materials Project in space group I4_1/a."]}}